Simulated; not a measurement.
{"material": "amorphous SiO₂/largely crystalline HfO₂ with an oxide layer of 75% Dy and 25% Ti", "family": "dipole layers between amorphous silica and largely crystalline hafnia", "design": {"dopant": "Dy", "codopant": "Ti", "share": 25}, "added_cations_1e14_per_cm2": {"Dy": 5.44, "Ti": 1.81}, "method": "Learned potentials made this structure. NEP89 quenched the two films, and PET-MAD relaxed them, and then, with every mass set to 25 u, melted the middle of the stack at 5000 K, held it at 3200 K for 4.5 ps, cooled it to 1400 K in 9 ps and then to 100 K, and relaxed it. r²SCAN in our DFT code at 500 eV (PAW, Γ point, dipole correction) then relaxed it for up to 12 steps, towards 0.12 eV/Å. Atoms tagged 0 stayed where the potentials put them, and those tagged 2 moved as one body. The undoped stacks' and crystalline oxides' values were calculated beforehand in our DFT code, with the same PAW files. A threshold shift is the vacuum step of a blank, which is the same stack with a layer of HfO₂, less this stack's. The learned potential is poor for open 4f shells, so it melted Y in place of Dy, and only the DFT relaxation tells the two apart. There Dy is trivalent, with its 4f electrons held in the core, so their levels are left out of the gap.", "check_against_measurements": "This method missed its check: for six elements, differences between mean shifts were 0.32 V off, where 0.25 was allowed and predicting no change gives 0.44. That supports a large change's direction, and not its size. The other quantities are unchecked. Measured with Dy alone, in other stacks: about −0.25 V from a 1 nm cap, of which an unknown share reached the interface (Van Elshocht et al., Journal of Vacuum Science and Technology B 27, 209, 2009). Measured with Ti alone, in other stacks: about +0.25 V for 1 nm of its oxide (Maeng et al., Applied Physics Letters 96, 082905, 2010).", "limits": "There is no silicon channel, gate metal or fixed charge, and the layer was put at the interface by hand. The potentials have no explicit long-range electrostatics. PET-MAD's energies favour large dipoles more than r²SCAN's do, so it probably exaggerates differences between layers. The slab's free faces can set its gap. The melt's height is fixed by an assumed volume for each oxide, which the added thickness mostly repeats.", "note": "This is one small glass. Its step scatters from glass to glass by 0.6 to 1.2 V, depending on the layer, so only the mean of many is a prediction. A state's shares are as our DFT code divides it among the atoms, and another division would give other shares.", "caution": "Some of these results are doubtful; see the notes after them.", "zero_of_the_shifts": "The blank only adds HfO₂ to HfO₂, which should shift nothing, yet its vacuum step lies 0.26 ± 0.05 V from that of the stack with no layer, for an unknown cause. So the zero of these shifts is unsure by about that much, and those from the blank were mostly more negative than the measured ones. This layer's mean shift is negative from the blank and positive from the stack with no layer, so the calculation doesn't show which way it moves a threshold.", "threshold_shift_of_all_cells_V": {"mean": -0.188, "standard_error": 0.069, "cells": 127, "mean_from_the_stack_with_no_layer": 0.077}, "r2SCAN": {"vacuum_step_hafnia_less_silica_eV": -1.63, "slab_gap_eV": 3.592, "highest_filled_state_shares": {"Si": 0.03, "O": 0.95, "Hf": 0.0, "Dy": 0.01, "Ti": 0.01}, "lowest_empty_state_shares": {"Si": 0.0, "O": 0.2, "Hf": 0.04, "Dy": 0.01, "Ti": 0.74}, "threshold_shift_V": 0.383, "largest_force_left_eV_per_angstrom": 0.106, "dopants": {"Dy": {"effective_coordination_number": 5.92, "oxygen_bond_angstrom": 2.276, "share_of_its_oxygens_on_Si": 0.26, "share_of_its_oxygens_on_Hf": 0.81}, "Ti": {"effective_coordination_number": 4.57, "oxygen_bond_angstrom": 1.884, "share_of_its_oxygens_on_Si": 0.2, "share_of_its_oxygens_on_Hf": 0.8}}, "Si_O_Si_bridges": 44, "oxygens_on_one_Si": 8, "O_O_bonds": 0}, "structure_from_the_learned_potentials": {"cell_angstrom": [10.5, 10.5, 29.0], "elements": "Si O O O O O O Si O Si O O Si O Si Si O O O O O O O Si O Si Si Si O Si O O Si O Si O O O Si Si O O O O O O Si Si O O O O O O Si Si O O O O O Si Si O O O O Si O Si O Si Hf O O Hf O O Hf Hf Hf O O Hf O O Hf O O O O O O Hf Hf O O Hf O O O O O O O O Hf O O Hf O O Hf Hf O O Hf O O O O O O Hf O Hf O O O Hf O O O Hf Hf Hf Hf O O O O O Hf Hf Dy O O O O O O O O Dy Dy O Ti Dy O Dy O O Dy O Ti", "tags": "111010101010111010011001010101100011111010010110000111001101001101000001211112221112221121212212111211121112221221221211222121111212212121212222111111111111111111111", "positions_angstrom": [[7.569, 1.63, 11.128], [3.068, 9.977, 10.579], [4.333, 6.369, 13.628], [4.388, 4.452, 6.051], [4.128, 7.547, 10.238], [7.135, 4.186, 5.984], [10.054, 1.742, 13.97], [8.097, 5.47, 6.36], [7.294, 0.229, 11.954], [2.338, 1.19, 5.796], [6.63, 1.523, 9.77], [5.652, 2.505, 7.429], [5.598, 7.726, 9.603], [6.795, 6.656, 9.862], [10.324, 5.192, 12.33], [0.326, 8.301, 8.421], [10.417, 9.451, 12.303], [5.387, 7.601, 8.029], [7.51, 8.94, 6.962], [4.57, 0.763, 14.944], [6.529, 5.576, 12.552], [2.685, 3.723, 7.764], [7.8, 0.941, 7.553], [0.215, 2.47, 10.732], [9.202, 10.196, 5.407], [6.99, 9.152, 11.664], [0.176, 9.542, 5.738], [5.887, 6.803, 13.403], [9.549, 5.746, 5.659], [2.838, 0.989, 11.042], [10.123, 6.589, 11.535], [5.148, 8.707, 5.767], [6.307, 1.23, 8.2], [0.181, 9.492, 7.352], [2.726, 8.412, 10.309], [7.043, 2.849, 12.114], [9.904, 8.457, 9.723], [6.203, 9.094, 10.247], [7.3, 5.318, 9.092], [5.132, 10.328, 6.023], [8.304, 8.276, 11.699], [1.743, 5.409, 5.823], [5.978, 4.854, 8.265], [0.736, 5.551, 13.611], [0.517, 6.892, 7.63], [3.26, 1.92, 9.743], [7.527, 4.414, 11.985], [0.481, 6.482, 6.056], [0.49, 7.967, 5.271], [2.345, 2.781, 5.338], [3.814, 0.568, 5.478], [1.975, 0.616, 14.161], [1.883, 8.425, 8.946], [0.359, 3.953, 11.402], [2.765, 4.144, 6.193], [6.256, 7.944, 6.698], [7.806, 4.47, 10.37], [8.869, 4.652, 12.842], [8.501, 5.274, 7.935], [3.762, 1.109, 12.388], [6.557, 0.323, 5.361], [7.849, 10.387, 6.291], [3.513, 0.277, 13.794], [1.898, 7.796, 11.513], [1.267, 0.123, 5.166], [0.792, 2.577, 9.214], [5.297, 0.058, 7.649], [2.272, 2.344, 8.509], [1.971, 1.234, 7.379], [5.749, 4.013, 6.875], [7.004, 6.656, 6.08], [9.887, 8.202, 11.356], [9.933, 2.171, 23.399], [3.878, 9.457, 18.502], [7.096, 3.882, 20.149], [0.62, 5.682, 19.763], [6.887, 2.365, 18.052], [3.535, 3.92, 23.825], [2.093, 7.419, 22.304], [4.684, 5.668, 23.392], [4.414, 6.01, 15.774], [4.342, 1.859, 18.005], [4.508, 7.385, 19.814], [9.932, 5.671, 23.407], [5.933, 5.669, 21.807], [5.975, 0.418, 23.773], [0.365, 2.097, 19.662], [1.749, 3.908, 20.136], [8.784, 7.422, 23.834], [9.34, 9.354, 18.04], [8.787, 0.427, 23.833], [4.484, 0.609, 20.231], [8.785, 3.919, 23.829], [4.682, 9.166, 23.397], [0.294, 9.144, 19.733], [0.683, 9.164, 21.822], [4.523, 4.021, 16.041], [8.255, 3.832, 18.18], [9.055, 3.925, 16.294], [0.726, 3.922, 23.772], [6.982, 7.431, 20.157], [9.834, 4.075, 19.36], [9.442, 1.908, 17.905], [3.211, 9.167, 22.01], [9.819, 7.289, 19.667], [0.87, 8.683, 14.633], [3.101, 7.464, 18.324], [8.462, 2.172, 22.01], [0.727, 0.421, 23.772], [7.348, 7.421, 22.3], [9.798, 0.409, 19.965], [3.535, 7.419, 23.824], [9.934, 9.17, 23.409], [5.659, 5.636, 19.631], [8.462, 9.173, 22.023], [3.207, 5.669, 22.008], [7.977, 0.361, 18.121], [0.69, 2.17, 21.816], [4.255, 5.764, 17.943], [6.998, 0.418, 19.945], [0.681, 5.674, 21.82], [3.214, 2.168, 22.015], [5.976, 3.926, 23.772], [5.658, 2.287, 19.743], [3.536, 0.417, 23.828], [5.569, 9.158, 19.753], [1.815, 0.254, 20.197], [4.531, 3.925, 19.714], [1.784, 1.835, 18.309], [7.35, 0.422, 22.305], [1.852, 7.442, 20.156], [8.46, 5.672, 22.019], [5.975, 7.415, 23.768], [0.164, 8.826, 16.453], [7.346, 3.922, 22.3], [10.223, 2.251, 15.919], [4.682, 2.169, 23.404], [1.437, 8.858, 17.98], [5.936, 2.175, 21.822], [7.084, 5.499, 18.093], [0.726, 7.421, 23.782], [5.936, 9.165, 21.815], [2.097, 3.919, 22.299], [2.099, 0.418, 22.301], [5.551, 9.224, 15.557], [1.268, 3.405, 16.2], [1.598, 5.81, 18.034], [9.173, 1.875, 10.815], [6.653, 9.064, 18.044], [3.768, 9.182, 13.871], [1.287, 1.412, 11.433], [4.226, 7.922, 16.589], [6.256, 7.0, 15.005], [0.479, 5.422, 15.802], [2.949, 3.808, 17.918], [9.681, 7.097, 16.554], [3.193, 0.571, 18.93], [8.158, 7.436, 18.23], [10.17, 0.144, 15.793], [2.33, 7.415, 13.551], [7.007, 0.404, 16.325], [6.111, 8.34, 12.822], [5.587, 2.165, 16.18], [2.481, 6.248, 15.558], [0.296, 0.054, 13.818]]}, "structure_after_r2SCAN": {"cell_angstrom": [10.5, 10.5, 29.0], "elements": "Si O O O O O O Si O Si O O Si O Si Si O O O O O O O Si O Si Si Si O Si O O Si O Si O O O Si Si O O O O O O Si Si O O O O O O Si Si O O O O O Si Si O O O O Si O Si O Si Hf O O Hf O O Hf Hf Hf O O Hf O O Hf O O O O O O Hf Hf O O Hf O O O O O O O O Hf O O Hf O O Hf Hf O O Hf O O O O O O Hf O Hf O O O Hf O O O Hf Hf Hf Hf O O O O O Hf Hf Dy O O O O O O O O Dy Dy O Ti Dy O Dy O O Dy O Ti", "tags": "111010101010111010011001010101100011111010010110000111001101001101000001211112221112221121212212111211121112221221221211222121111212212121212222111111111111111111111", "positions_angstrom": [[7.556, 1.493, 11.111], [3.075, 9.853, 10.624], [4.307, 6.189, 13.484], [4.388, 4.452, 6.051], [4.099, 7.431, 10.205], [7.135, 4.186, 5.984], [9.891, 1.468, 13.76], [8.097, 5.47, 6.36], [7.288, 0.112, 11.971], [2.338, 1.19, 5.796], [6.588, 1.435, 9.784], [5.652, 2.505, 7.429], [5.576, 7.654, 9.605], [6.802, 6.614, 9.859], [10.267, 5.061, 12.172], [0.326, 8.301, 8.421], [10.4, 9.302, 12.11], [5.387, 7.601, 8.029], [7.51, 8.94, 6.962], [4.407, 0.404, 14.877], [6.49, 5.42, 12.444], [2.685, 3.723, 7.764], [7.8, 0.941, 7.553], [0.172, 2.324, 10.646], [9.202, 10.196, 5.407], [6.956, 9.037, 11.704], [0.176, 9.542, 5.738], [5.872, 6.607, 13.344], [9.549, 5.746, 5.659], [2.801, 0.883, 10.998], [10.021, 6.424, 11.339], [5.148, 8.707, 5.767], [6.307, 1.23, 8.2], [0.181, 9.492, 7.352], [2.705, 8.306, 10.292], [7.045, 2.721, 12.088], [9.802, 8.379, 9.64], [6.139, 9.008, 10.312], [7.309, 5.284, 9.082], [5.132, 10.328, 6.023], [8.256, 8.137, 11.703], [1.743, 5.409, 5.823], [5.978, 4.854, 8.265], [0.718, 5.408, 13.408], [0.517, 6.892, 7.63], [3.241, 1.847, 9.732], [7.512, 4.278, 11.917], [0.481, 6.482, 6.056], [0.49, 7.967, 5.271], [2.345, 2.781, 5.338], [3.814, 0.568, 5.478], [1.841, 0.376, 14.082], [1.867, 8.451, 8.934], [0.294, 3.797, 11.313], [2.765, 4.144, 6.193], [6.256, 7.944, 6.698], [7.791, 4.36, 10.314], [8.84, 4.549, 12.787], [8.501, 5.274, 7.935], [3.671, 1.017, 12.381], [6.557, 0.323, 5.361], [7.849, 10.387, 6.291], [3.371, 0.039, 13.677], [1.823, 7.588, 11.394], [1.267, 0.123, 5.166], [0.768, 2.528, 9.154], [5.297, 0.058, 7.649], [2.272, 2.344, 8.509], [1.971, 1.234, 7.379], [5.749, 4.013, 6.875], [7.004, 6.656, 6.08], [9.808, 8.044, 11.242], [9.659, 1.73, 23.076], [3.624, 9.046, 18.201], [6.852, 3.453, 19.848], [0.381, 5.25, 19.443], [6.69, 1.928, 17.802], [3.261, 3.479, 23.503], [1.818, 6.978, 21.981], [4.409, 5.228, 23.069], [4.318, 5.632, 15.568], [4.145, 1.451, 17.696], [4.245, 6.977, 19.515], [9.657, 5.23, 23.085], [5.659, 5.228, 21.484], [5.701, -0.023, 23.45], [0.144, 1.66, 19.348], [1.516, 3.465, 19.808], [8.509, 6.981, 23.512], [9.091, 8.925, 17.746], [8.512, -0.014, 23.511], [4.221, 0.19, 19.923], [8.51, 3.478, 23.506], [4.407, 8.725, 23.075], [0.034, 8.692, 19.412], [0.408, 8.723, 21.5], [4.357, 3.641, 15.799], [8.026, 3.424, 17.942], [8.837, 3.551, 16.062], [0.452, 3.481, 23.449], [6.729, 7.014, 19.811], [9.594, 3.657, 19.116], [9.224, 1.526, 17.666], [2.936, 8.726, 21.687], [9.56, 6.828, 19.281], [0.739, 8.39, 14.404], [2.856, 7.049, 18.003], [8.188, 1.731, 21.687], [0.452, -0.02, 23.45], [7.074, 6.98, 21.978], [9.548, -0.03, 19.643], [3.26, 6.978, 23.502], [9.659, 8.729, 23.087], [5.404, 5.226, 19.325], [8.187, 8.732, 21.7], [2.933, 5.228, 21.686], [7.781, -0.042, 17.879], [0.415, 1.729, 21.494], [4.023, 5.348, 17.685], [6.747, -0.027, 19.673], [0.407, 5.233, 21.498], [2.939, 1.727, 21.693], [5.701, 3.485, 23.45], [5.401, 1.864, 19.436], [3.261, -0.024, 23.506], [5.316, 8.737, 19.434], [1.558, -0.166, 19.866], [4.294, 3.503, 19.413], [1.547, 1.405, 17.965], [7.075, -0.019, 21.983], [1.592, 7.013, 19.841], [8.186, 5.231, 21.697], [5.7, 6.974, 23.446], [-0.089, 8.462, 16.157], [7.072, 3.481, 21.978], [10.028, 1.912, 15.706], [4.407, 1.728, 23.082], [1.19, 8.415, 17.663], [5.661, 1.734, 21.499], [6.825, 5.062, 17.786], [0.451, 6.98, 23.459], [5.662, 8.724, 21.493], [1.823, 3.478, 21.977], [1.824, -0.023, 21.979], [5.427, 8.908, 15.397], [1.075, 3.06, 15.944], [1.357, 5.381, 17.717], [9.137, 1.727, 10.729], [6.398, 8.688, 17.71], [3.63, 8.952, 13.627], [1.234, 1.264, 11.333], [4.066, 7.531, 16.352], [6.225, 6.667, 14.947], [0.332, 5.08, 15.543], [2.742, 3.392, 17.586], [9.46, 6.718, 16.215], [2.956, 0.17, 18.604], [7.889, 7.012, 17.837], [9.955, -0.189, 15.549], [2.278, 7.169, 13.418], [6.919, 0.041, 16.035], [6.12, 8.2, 12.899], [5.496, 1.847, 15.912], [2.382, 5.852, 15.367], [0.178, -0.2, 13.657]]}, "notes_on_the_results": {"known_limit": "Where our DFT code holds a lanthanide's 4f shell in the core, it uses pslibrary's PAW files with an added f projector. That projector was set by agreement with VASP, so a repeat in VASP isn't wholly independent. "}, "run_times": ["melt and quench of 2 cells with the learned potential PET-MAD, 64 runs (165 atoms): 1,990 to 5,839 s each on 4 vCPUs (AMD EPYC, Intel Xeon).", "r²SCAN relaxation in our DFT code, 128 runs (165 atoms): 114 to 1,464 s each on 16 vCPUs (AMD EPYC, Intel Xeon).", "HSE06 single point in our DFT code, 4 runs (165 atoms): 517 to 882 s each on 16 vCPUs (AMD EPYC)."]}